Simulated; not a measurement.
{"formula": "KCrO2", "space_group": "P6_3/mmc", "property": "effective masses", "method": {"name": "r²SCAN+U without spin–orbit coupling or phonons, as the bare bands' conductivity masses, averaged over each edge's carriers at 300 K", "program": "The DFT code and BoltzTraP2 26.3.1"}, "notes": ["A carrier's mass is the harmonic mean over directions.", "The distance to the next band is the least at one k-point, among the states within 0.1 eV of the edge.", "The masses are averaged over magnetic domains.", "The moments are held in their order, which a real crystal may have lost at 300 K. Another order, even of nearly the same energy, can halve or double a heavy mass.", "Values are capped at 50 mₑ. A heavier mass is only rough, and the interpolation's noise can make it far too light.", "The magnetic cell is 4 times as large as the crystal's primitive cell. That folds the bands, so the next band can be the same one, brought from another wavevector.", "These masses can depend strongly on the U, and with the same U two codes differed by a quarter in one of our tests. Real carriers in such a crystal may hop as small polarons, which are left out.", "The remaining notes are on the crystal's structure and ground state.", "In our tests on oxides, the gap in r²SCAN with a U missed measured ones by 0.5 eV on average, and was about as often too wide as too narrow.", "r²SCAN+U can choose the wrong magnetic order, or give one to a crystal that really has none."], "caution": "Some of these results are doubtful; see the notes after them.", "values": {"electron_mass_mₑ": 3.0, "electron_masses_by_direction_mₑ": {"in the ab plane": 2.4, "along c": 5.5}, "electron_density_of_states_mass_mₑ": 5.7, "effective_density_of_conduction_states_at_300_K_per_cm3": 3.4e+20, "distance_to_the_next_conduction_band_of_its_spin_eV": 0.0, "hole_mass_mₑ": 5.4, "hole_masses_by_direction_mₑ": {"in the ab plane": 3.6, "along c": "over 50"}, "hole_density_of_states_mass_mₑ": 10, "effective_density_of_valence_states_at_300_K_per_cm3": 8.2e+20, "distance_to_the_next_valence_band_of_its_spin_eV": 0.0}, "structure": {"cell": {"a": 3.048, "c": 11.91}, "sites": [["K", "2c", "1/3", "2/3", 0.25], ["Cr", "2a", 0, 0, 0], ["O", "4f", "1/3", "2/3", 0.5858]], "relaxed_in": "r²SCAN+U (U = 1 eV on Cr)", "starting_structure": "a calculated one from the Materials Project"}, "ground_state": {"method": "r²SCAN+U", "program": "dft", "energy_above_hull_meV_per_atom": 0, "magnetic_order": "antiferromagnetic"}, "notes_on_the_results": {"notes": ["Two bands of one spin meet at the conduction bottom.", "Holes: 3.65 mₑ in the ab plane and 86 along c, with a harmonic mean of 5.36. Their density-of-states mass, with all bands and valleys, is 10.2 mₑ. Two bands of one spin meet at the edge.", "The remaining notes are on the crystal's structure and ground state.", "The lowest calculated mixture of competing phases rests on the fitted energy of Cr, with which that metal's compounds are usually off by 0.1 eV for each of its atoms, and seldom by over 0.3. Alloys and other metal-rich compounds of Cr are left out in r²SCAN+U, and one of them might lower the mixture."], "on_the_method": {"known_error": "We have no test on magnets or on bands as narrow as its holes', whose masses depend strongly on the functional and the U, and whose real carriers often hop as small polarons."}}, "run_times": {"this_property": ["r²SCAN+U single point with band energies, 6 runs (32 atoms, 144 k-points, spin-polarised): from 23 s (bands at 2 k-points) to 2.2 min (bands at 320 k-points) on 16 vCPUs (AMD EPYC), summing to 8.5 min.", "BoltzTraP2, band interpolation and Boltzmann transport (32 atoms, 36 bands, 461 irreducible k-points): 10 s on 4 vCPUs (Intel Xeon).", "Together these used 2.3 vCPU-hours."]}}